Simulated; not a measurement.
{"series": "ZrO2 with n Ca on cation sites and n anion vacancies, in a cell of 32 formula units, as a (111) film at +2% strain", "what_changes": "the number n", "about": "These values are gathered from the members' own records, and the series may have further members that aren't given here. A pair of members is compared in the methods that have both. The methods disagree on it if two put it in opposite orders, each by more than any stated margin, and it's otherwise too close to tell if one is within that margin. Signs are counted likewise. A percentage is null where the mean size is within the margin. Agreement between methods doesn't show that they're right.", "quantities": [{"quantity": "the monoclinic (P2₁/c) phase's energy over that of the polar phase in the film's named orientation, in meV per formula unit"}, {"quantity": "the tetragonal (P4₂/nmc) phase's energy over that of the polar phase in the film's named orientation, in meV per formula unit"}, {"quantity": "the best-oriented polar phase's energy over that of the polar phase in the film's named orientation, in meV per formula unit"}, {"quantity": "the polar phase's gap, in eV", "methods_and_checks": ["DFT, from structures that the learned potential PET-MAD proposed. Each semilocal functional has its own relaxations, and any other method is a single point on those of r²SCAN+rVV10. A film is a bulk cell, strained from its own composition's stress-free polar phase. The gap counts a defect's level. The nearest checks against measurements follow. The HSE06 gap, against a film of Hf0.5Zr0.5O2: 6% too high on 1 value (mark 10%). This met our marks."], "agreement": {"margin": 0.03, "all methods": {"on_each_pair's_order": {"agree": 1, "disagree": 0}}}}, {"quantity": "the barrier to uniform reversal by the tetragonal structure, in meV per formula unit"}, {"quantity": "the barrier to uniform reversal across the cation planes, in meV per formula unit"}, {"quantity": "the barrier on the lowest free path found, in meV per formula unit"}, {"quantity": "the polarisation that reverses by the tetragonal structure, in μC/cm²", "methods_and_checks": ["DFT, from structures that the learned potential PET-MAD proposed. Each semilocal functional has its own relaxations, and any other method is a single point on those of r²SCAN+rVV10. A film is a bulk cell, strained from its own composition's stress-free polar phase. The nearest checks against measurements follow, for r²SCAN+rVV10. The polarisation by the tetragonal route, against spontaneous ones inferred from Y-doped HfO2 films: 12% off on 3 values (mark 20%). This met our marks. That polarisation, against √3 times the remanent one of (111) HfO2 films with Ce, Y or Zr: 2.1 times as large on 5 values (mark 20%); the changes are 46% off; 2 of 2 go the right way. This missed our marks. A remanent value counts only the part of a film that is polar and switches."], "agreement": {"margin": 0.3, "all methods": {"on_each_pair's_order": {"agree": 1, "disagree": 0}}}}, {"quantity": "the polarisation that reverses across the cation planes, in μC/cm²", "methods_and_checks": ["DFT, from structures that the learned potential PET-MAD proposed. Each semilocal functional has its own relaxations, and any other method is a single point on those of r²SCAN+rVV10. A film is a bulk cell, strained from its own composition's stress-free polar phase. The nearest checks against measurements follow, for r²SCAN+rVV10. The polarisation by the tetragonal route, against spontaneous ones inferred from Y-doped HfO2 films: 12% off on 3 values (mark 20%). This met our marks. That polarisation, against √3 times the remanent one of (111) HfO2 films with Ce, Y or Zr: 2.1 times as large on 5 values (mark 20%); the changes are 46% off; 2 of 2 go the right way. This missed our marks. A remanent value counts only the part of a film that is polar and switches."], "agreement": {"margin": 0.3, "all methods": {"on_each_pair's_order": {"agree": 1, "disagree": 0}}}}]}